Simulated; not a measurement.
{"series": "on amorphous SiO₂ with 4.1 OH per nm²: first a precursor of Si binds at O–H and loses I as HI; and in this step the grafted group loses I as HI to another O–H", "what_changes": "the rest of the precursor", "about": "These values are gathered from the members' own records, and the series may have further members that aren't given here. A pair of members is compared in the methods that have both. The methods disagree on it if two put it in opposite orders, each by more than any stated margin, and it's otherwise too close to tell if one is within that margin. Signs are counted likewise. A percentage is null where the mean size is within the margin. Agreement between methods doesn't show that they're right.", "quantities": [{"quantity": "the barrier from the lowest earlier minimum on the surface to the saddle, in eV", "methods_and_checks": ["Plane-wave PAW DFT on slabs in the DFT code, with no zero-point terms. A learned potential proposed the structures, r²SCAN+rVV10 converged them, and any other method is a single point on those. This sort of step missed our check against measurements. Against 4 measured apparent activation energies, of silanes with silica's OH and of water with Al–CH₃, with zero-point terms added, r²SCAN+rVV10 was off by 0.27 eV on average (31% of their mean size), and too low in 2. On the same structures the error was 0.26 eV (30%) in HSE06-D3(BJ), 0.28 eV (33%) in rev-vdW-DF2, 0.48 eV (56%) in RPBE. Of 5 differences over 0.3 eV between those cases, r²SCAN+rVV10 had the right sign in 3, and was off by 0.45 eV (55%) on average. One reference was measured in supercritical CO₂, and one is our slope through two measured rates. No barrier of a metal precursor, or on a nitride, was checked. As a rough test of energies, one molecule's ligand exchanges in r²SCAN+rVV10 released this share of a whole cycle's measured heat, which includes the film's condensation: 72% for Al₂O₃. RPBE has no dispersion term, so can put a state that dispersion binds, as it does a large adsorbed molecule, far too high. The methods' agreement is therefore also counted without it. A value “on a cluster” is a hybrid's on the slab, corrected to the named method on a cluster that is cut from it, and so isn't independent of that hybrid's."], "members": [{"member": "SiH₂I₂", "note": "Its first exchange was kept to paired silanols, and so may be at another site than that exchange's own record has. It lies at whichever site of one amorphous patch its own search chose, so a difference from another member can be that of their sites.", "r²SCAN+rVV10": 0.71, "CCSD(T) on a cluster": 0.88, "HSE06-D3(BJ)": 0.73, "rev-vdW-DF2": 0.69, "RPBE": 0.88, "ωB97M-V": 0.82}, {"member": "SiI₄", "note": "Its first exchange was kept to paired silanols, and so may be at another site than that exchange's own record has. It lies at whichever site of one amorphous patch its own search chose, so a difference from another member can be that of their sites.", "r²SCAN+rVV10": 1.3, "CCSD(T) on a cluster": 1.41, "HSE06-D3(BJ)": 1.42, "rev-vdW-DF2": 1.3, "RPBE": 1.45, "ωB97M-V": 1.35}], "agreement": {"margin": 0.03, "all methods but CCSD(T) on a cluster and RPBE": {"on_each_member's_sign": {"agree": 2, "disagree": 0}, "on_each_pair's_order": {"agree": 1, "disagree": 0}}, "all methods": {"on_each_member's_sign": {"agree": 2, "disagree": 0}, "on_each_pair's_order": {"agree": 1, "disagree": 0}}, "HSE06-D3(BJ) against r²SCAN+rVV10": {"on_each_member's_sign": {"agree": 2, "disagree": 0}, "on_each_pair's_order": {"agree": 1, "disagree": 0}, "mean_difference": 0.07, "mean_absolute_difference_as_percent_of_the_mean_size": 7.0, "mean_absolute_difference_in_changes_between_members_as_percent_of_their_mean_size": 16.9}, "rev-vdW-DF2 against r²SCAN+rVV10": {"on_each_member's_sign": {"agree": 2, "disagree": 0}, "on_each_pair's_order": {"agree": 1, "disagree": 0}, "mean_difference": -0.01, "mean_absolute_difference_as_percent_of_the_mean_size": 1.0, "mean_absolute_difference_in_changes_between_members_as_percent_of_their_mean_size": 3.4}, "ωB97M-V against r²SCAN+rVV10": {"on_each_member's_sign": {"agree": 2, "disagree": 0}, "on_each_pair's_order": {"agree": 1, "disagree": 0}, "mean_difference": 0.08, "mean_absolute_difference_as_percent_of_the_mean_size": 8.0, "mean_absolute_difference_in_changes_between_members_as_percent_of_their_mean_size": 10.2}, "CCSD(T) on a cluster against r²SCAN+rVV10": {"on_each_member's_sign": {"agree": 2, "disagree": 0}, "on_each_pair's_order": {"agree": 1, "disagree": 0}, "mean_difference": 0.14, "mean_absolute_difference_as_percent_of_the_mean_size": 13.9, "mean_absolute_difference_in_changes_between_members_as_percent_of_their_mean_size": 10.2}, "RPBE against r²SCAN+rVV10": {"on_each_member's_sign": {"agree": 2, "disagree": 0}, "on_each_pair's_order": {"agree": 1, "disagree": 0}, "mean_difference": 0.16, "mean_absolute_difference_as_percent_of_the_mean_size": 15.9, "mean_absolute_difference_in_changes_between_members_as_percent_of_their_mean_size": 3.4}}}, {"quantity": "the largest rise on the whole way from the reactants to the products, any desorption included, in eV", "methods_and_checks": ["Plane-wave PAW DFT on slabs in the DFT code, with no zero-point terms. A learned potential proposed the structures, r²SCAN+rVV10 converged them, and any other method is a single point on those. This sort of step missed our check against measurements. Against 4 measured apparent activation energies, of silanes with silica's OH and of water with Al–CH₃, with zero-point terms added, r²SCAN+rVV10 was off by 0.27 eV on average (31% of their mean size), and too low in 2. On the same structures the error was 0.26 eV (30%) in HSE06-D3(BJ), 0.28 eV (33%) in rev-vdW-DF2, 0.48 eV (56%) in RPBE. Of 5 differences over 0.3 eV between those cases, r²SCAN+rVV10 had the right sign in 3, and was off by 0.45 eV (55%) on average. One reference was measured in supercritical CO₂, and one is our slope through two measured rates. No barrier of a metal precursor, or on a nitride, was checked. As a rough test of energies, one molecule's ligand exchanges in r²SCAN+rVV10 released this share of a whole cycle's measured heat, which includes the film's condensation: 72% for Al₂O₃. RPBE has no dispersion term, so can put a state that dispersion binds, as it does a large adsorbed molecule, far too high. The methods' agreement is therefore also counted without it. A value “on a cluster” is a hybrid's on the slab, corrected to the named method on a cluster that is cut from it, and so isn't independent of that hybrid's."], "members": [{"member": "SiH₂I₂", "note": "Its first exchange was kept to paired silanols, and so may be at another site than that exchange's own record has. It lies at whichever site of one amorphous patch its own search chose, so a difference from another member can be that of their sites.", "r²SCAN+rVV10": 0.71, "CCSD(T) on a cluster": 0.88, "HSE06-D3(BJ)": 0.73, "rev-vdW-DF2": 0.69, "RPBE": 0.88, "ωB97M-V": 0.82}, {"member": "SiI₄", "note": "Its first exchange was kept to paired silanols, and so may be at another site than that exchange's own record has. It lies at whichever site of one amorphous patch its own search chose, so a difference from another member can be that of their sites.", "r²SCAN+rVV10": 1.3, "CCSD(T) on a cluster": 1.41, "HSE06-D3(BJ)": 1.42, "rev-vdW-DF2": 1.3, "RPBE": 1.45, "ωB97M-V": 1.35}], "agreement": {"margin": 0.03, "all methods but CCSD(T) on a cluster and RPBE": {"on_each_member's_sign": {"agree": 2, "disagree": 0}, "on_each_pair's_order": {"agree": 1, "disagree": 0}}, "all methods": {"on_each_member's_sign": {"agree": 2, "disagree": 0}, "on_each_pair's_order": {"agree": 1, "disagree": 0}}, "HSE06-D3(BJ) against r²SCAN+rVV10": {"on_each_member's_sign": {"agree": 2, "disagree": 0}, "on_each_pair's_order": {"agree": 1, "disagree": 0}, "mean_difference": 0.07, "mean_absolute_difference_as_percent_of_the_mean_size": 7.0, "mean_absolute_difference_in_changes_between_members_as_percent_of_their_mean_size": 16.9}, "rev-vdW-DF2 against r²SCAN+rVV10": {"on_each_member's_sign": {"agree": 2, "disagree": 0}, "on_each_pair's_order": {"agree": 1, "disagree": 0}, "mean_difference": -0.01, "mean_absolute_difference_as_percent_of_the_mean_size": 1.0, "mean_absolute_difference_in_changes_between_members_as_percent_of_their_mean_size": 3.4}, "ωB97M-V against r²SCAN+rVV10": {"on_each_member's_sign": {"agree": 2, "disagree": 0}, "on_each_pair's_order": {"agree": 1, "disagree": 0}, "mean_difference": 0.08, "mean_absolute_difference_as_percent_of_the_mean_size": 8.0, "mean_absolute_difference_in_changes_between_members_as_percent_of_their_mean_size": 10.2}, "CCSD(T) on a cluster against r²SCAN+rVV10": {"on_each_member's_sign": {"agree": 2, "disagree": 0}, "on_each_pair's_order": {"agree": 1, "disagree": 0}, "mean_difference": 0.14, "mean_absolute_difference_as_percent_of_the_mean_size": 13.9, "mean_absolute_difference_in_changes_between_members_as_percent_of_their_mean_size": 10.2}, "RPBE against r²SCAN+rVV10": {"on_each_member's_sign": {"agree": 2, "disagree": 0}, "on_each_pair's_order": {"agree": 1, "disagree": 0}, "mean_difference": 0.16, "mean_absolute_difference_as_percent_of_the_mean_size": 15.9, "mean_absolute_difference_in_changes_between_members_as_percent_of_their_mean_size": 3.4}}}, {"quantity": "the reaction energy, in eV", "methods_and_checks": ["Plane-wave PAW DFT on slabs in the DFT code, with no zero-point terms. A learned potential proposed the structures, r²SCAN+rVV10 converged them, and any other method is a single point on those. This sort of step missed our check against measurements. Against 4 measured apparent activation energies, of silanes with silica's OH and of water with Al–CH₃, with zero-point terms added, r²SCAN+rVV10 was off by 0.27 eV on average (31% of their mean size), and too low in 2. On the same structures the error was 0.26 eV (30%) in HSE06-D3(BJ), 0.28 eV (33%) in rev-vdW-DF2, 0.48 eV (56%) in RPBE. Of 5 differences over 0.3 eV between those cases, r²SCAN+rVV10 had the right sign in 3, and was off by 0.45 eV (55%) on average. One reference was measured in supercritical CO₂, and one is our slope through two measured rates. No barrier of a metal precursor, or on a nitride, was checked. As a rough test of energies, one molecule's ligand exchanges in r²SCAN+rVV10 released this share of a whole cycle's measured heat, which includes the film's condensation: 72% for Al₂O₃. RPBE has no dispersion term, so can put a state that dispersion binds, as it does a large adsorbed molecule, far too high. The methods' agreement is therefore also counted without it. A value “on a cluster” is a hybrid's on the slab, corrected to the named method on a cluster that is cut from it, and so isn't independent of that hybrid's."], "members": [{"member": "SiH₂I₂", "note": "Its first exchange was kept to paired silanols, and so may be at another site than that exchange's own record has. It lies at whichever site of one amorphous patch its own search chose, so a difference from another member can be that of their sites.", "r²SCAN+rVV10": 0.21, "CCSD(T) on a cluster": 0.08, "HSE06-D3(BJ)": 0.31, "rev-vdW-DF2": 0.16, "RPBE": 0.0, "ωB97M-V": 0.16}, {"member": "SiI₄", "note": "Its first exchange was kept to paired silanols, and so may be at another site than that exchange's own record has. It lies at whichever site of one amorphous patch its own search chose, so a difference from another member can be that of their sites.", "r²SCAN+rVV10": 0.39, "CCSD(T) on a cluster": 0.29, "HSE06-D3(BJ)": 0.58, "rev-vdW-DF2": 0.38, "RPBE": 0.14, "ωB97M-V": 0.33}], "agreement": {"margin": 0.03, "all methods but CCSD(T) on a cluster and RPBE": {"on_each_member's_sign": {"agree": 2, "disagree": 0}, "on_each_pair's_order": {"agree": 1, "disagree": 0}}, "all methods": {"on_each_member's_sign": {"agree": 1, "disagree": 0, "too_close_to_tell": 1}, "on_each_pair's_order": {"agree": 1, "disagree": 0}}, "HSE06-D3(BJ) against r²SCAN+rVV10": {"on_each_member's_sign": {"agree": 2, "disagree": 0}, "on_each_pair's_order": {"agree": 1, "disagree": 0}, "mean_difference": 0.145, "mean_absolute_difference_as_percent_of_the_mean_size": 48.3, "mean_absolute_difference_in_changes_between_members_as_percent_of_their_mean_size": 50.0}, "rev-vdW-DF2 against r²SCAN+rVV10": {"on_each_member's_sign": {"agree": 2, "disagree": 0}, "on_each_pair's_order": {"agree": 1, "disagree": 0}, "mean_difference": -0.03, "mean_absolute_difference_as_percent_of_the_mean_size": 10.0, "mean_absolute_difference_in_changes_between_members_as_percent_of_their_mean_size": 22.2}, "ωB97M-V against r²SCAN+rVV10": {"on_each_member's_sign": {"agree": 2, "disagree": 0}, "on_each_pair's_order": {"agree": 1, "disagree": 0}, "mean_difference": -0.055, "mean_absolute_difference_as_percent_of_the_mean_size": 18.3, "mean_absolute_difference_in_changes_between_members_as_percent_of_their_mean_size": 5.6}, "CCSD(T) on a cluster against r²SCAN+rVV10": {"on_each_member's_sign": {"agree": 2, "disagree": 0}, "on_each_pair's_order": {"agree": 1, "disagree": 0}, "mean_difference": -0.115, "mean_absolute_difference_as_percent_of_the_mean_size": 38.3, "mean_absolute_difference_in_changes_between_members_as_percent_of_their_mean_size": 16.7}, "RPBE against r²SCAN+rVV10": {"on_each_member's_sign": {"agree": 1, "disagree": 0, "too_close_to_tell": 1}, "on_each_pair's_order": {"agree": 1, "disagree": 0}, "mean_difference": -0.23, "mean_absolute_difference_as_percent_of_the_mean_size": 76.7, "mean_absolute_difference_in_changes_between_members_as_percent_of_their_mean_size": 22.2}}}]}